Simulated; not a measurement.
{"formula": "RbFeVSe3", "space_group": "P2_1/m", "property": "relaxed structure and formation energy", "method": {"name": "r²SCAN", "program": "dft", "known_error": "On magnetic metals in our tests, it missed measured formation enthalpies by 0.08 eV per atom and volumes by 2% on average. Its competing phases and elements may have used any of our builds. Put on one zero, their energies agreed within 0.13 meV per atom in nine of ten, but about one magnetic run in fifty ended in another state."}, "notes": ["A learned potential took the relaxation's first steps, and DFT finished it. No distortion of lower symmetry was looked for, except any that an order of spins or orbitals brings, so the crystal may be unstable against one.", "The hull is built from a list of measured and predicted phases of these elements, in the same method. Most of those were relaxed by a learned potential and then loosely by DFT, which in a few left the potential's cell as it was.", "In our tests the cohesive energies of 22 transition metals missed by 0.4 eV per atom on average, and a compound carries its elements' errors in proportion.", "The states at the Fermi level are averaged over about 0.1 eV.", "A label such as Se1 counts that element's sites, in the structure's order.", "Our list of phases has no other structure of this formula, so none was compared.", "Without a U, r²SCAN can turn an insulating sulfide or selenide with moments into a metal, as r²SCAN did GaV₄S₈ in our tests, though most such metals had no gap in HSE06 either.", "r²SCAN can give a metal moments that are too large, or that the real one lacks, and can choose the wrong order."], "values": {"formation_energy_eV_per_atom": -0.957, "energy_above_hull_meV_per_atom": 31, "cohesive_energy_eV_per_atom": 3.9, "band_gap_eV": 0.0, "states_at_fermi_level_per_eV_per_atom": 0.22, "unenhanced_sommerfeld_coefficient_mJ_per_K2_per_mol_of_atoms": 0.52, "density_g_per_cm3": 4.78, "volume_Å3_per_atom": 24.82, "magnetic_order": "ferrimagnetic", "kind_of_order_is_decided_in_this_method": true, "net_moment_μB_per_formula_unit": 1.95, "dimensions_of_bonding": 3, "is_polar": false, "nearest_neighbours_Å": {"Fe–Se": 2.38, "V–Se": 2.57, "Rb–Se": 3.37}, "neighbours": {"Rb": "7 Se at 3.37 to 3.55 Å", "Fe": "4 Se (1 at 2.38, 2 at 2.45 and 1 at 2.55 Å), 2 Fe at 2.65 Å and 2 V at 3.09 Å [FeSe₄ tetrahedron, angles 100 to 116°]", "V": "6 Se at 2.57 to 2.64 Å and 2 Fe at 3.09 Å [VSe₆ octahedron, angles 83 to 98°]", "Se1": "3 V (1 at 2.57 and 2 at 2.58 Å) and 2 Rb at 3.37 Å", "Se2": "3 Fe (2 at 2.45 and 1 at 2.55 Å), 1 V at 2.64 Å and 2 Rb at 3.52 Å", "Se3": "1 Fe at 2.38 Å, 2 V at 2.60 Å and 3 Rb (2 at 3.47 and 1 at 3.55 Å)"}, "shortest_distances_of_other_pairs_Å": {"Rb–Rb": 3.75, "V–V": 3.75}, "lowest_mixture_of_other_formulas": [{"formula": "RbFeSe2", "space_group": "C2/c", "share_of_atoms": 0.667, "formation_energy_eV_per_atom": -0.952, "structure_is_from": "the Materials Project"}, {"formula": "VSe", "space_group": "P6_3/mmc", "share_of_atoms": 0.333, "formation_energy_eV_per_atom": -1.059, "structure_is_from": "the Materials Project"}], "energy_above_that_mixture_meV_per_atom": 31}, "structure": {"cell": {"a": 8.931, "b": 3.75, "c": 10.118, "beta": 118.48}, "sites": [["Rb", "2e", 0.015, 0.25, 0.2486], ["Fe", "2e", 0.5177, 0.25, 0.5993], ["V", "2e", 0.4757, 0.25, 0.155], ["Se", "2e", 0.3386, 0.25, 0.8662], ["Se", "2e", 0.6786, 0.25, 0.4485], ["Se", "2e", 0.7312, 0.25, 0.8561]], "relaxed_in": "r²SCAN", "before_relaxation": {"source": "a calculated one from the Alexandria database", "space_group": "P2_1/m", "cell": {"a": 8.821, "b": 3.664, "c": 9.723, "beta": 115.05}, "sites": [["Rb", "2e", 0.0066, 0.25, 0.2591], ["Fe", "2e", 0.5206, 0.25, 0.605], ["V", "2e", 0.4728, 0.25, 0.1742], ["Se", "2e", 0.3506, 0.25, 0.8777], ["Se", "2e", 0.6839, 0.25, 0.4467], ["Se", "2e", 0.7376, 0.25, 0.8556]]}}, "notes_on_the_results": {"notes": ["Through its 4 Se, Fe shares edges with 2 Fe and 2 V, and corners with 2 Fe (Fe–Se–Fe 100°) and 1 V. Through its 6 Se, V shares edges with 2 Fe and 4 V, and a corner with 1 Fe. That count leaves out Rb.", "The formation energy is relative to bcc Rb, ferromagnetic bcc Fe, bcc V and trigonal Se.", "It has no gap, as the valence and conduction bands overlap, by at least 0.36 eV."]}, "run_times": {"relaxation_and_ground_state": ["The learned potential PET-OMat, first guess at the structure, which DFT may not use (12 atoms): 11 s on 4 vCPUs (AMD EPYC).", "r²SCAN single point (12 atoms, 40 k-points, spin-polarised): 9.4 min on 4 vCPUs (Intel Xeon).", "r²SCAN relaxation, 4 runs (spin-polarised): from 39 s (12 atoms, 140 k-points, 8 steps) to 2.5 min (24 atoms, 72 k-points, 7 steps) on 16 vCPUs (Intel Xeon), summing to 5.7 min.", "r²SCAN single point, 36 runs: from 9 s (12 atoms, 168 k-points, light settings) to 2.9 min (24 atoms, 180 k-points, spin-polarised) on 16 vCPUs, summing to 25 min.", "r²SCAN single point with band energies, 3 runs (12 atoms, 280 k-points, spin-polarised): from 40 s (bands at 5 k-points) to 92 s (bands at 234 k-points) on 16 vCPUs (Intel Xeon), summing to 3.0 min.", "Together these used 9.7 vCPU-hours."]}}